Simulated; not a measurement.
{"formula": "Rb3(B12H12)At", "space_group": "R-3m", "property": "effective masses", "method": {"name": "r²SCAN without spin–orbit coupling or phonons, as the bare bands' conductivity masses, averaged over each edge's carriers at 300 K", "program": "The DFT code and BoltzTraP2 26.3.1", "known_error": "Without spin–orbit coupling, masses in compounds of Tl, Pb, Bi, Po or At can be far off, and in our tests on two lead chalcogenides were about four times the measured ones or more."}, "notes": ["A carrier's mass is the harmonic mean over directions.", "The distance to the next band is the least at one k-point, among the states within 0.1 eV of the edge.", "Spin–orbit coupling on its heavy atoms can change the masses markedly.", "The remaining notes are on the crystal's structure and ground state.", "Nearly all the compounds of At from which the hull is built are copies of like elements' compounds, so a missing competing phase is likelier than usual.", "Spin–orbit coupling, left out unless a result names it, is strong in At. In our r²SCAN tests it raised four astatides' formation energies by 0.2 eV per At atom, lowered KAtF₄'s by as much, and narrowed the astatides' gaps by up to 0.9 eV.", "The gap in r²SCAN is typically 20 to 30% too narrow, by our tests.", "With spin–orbit coupling a gap in r²SCAN is usually too narrow, so it needn't be nearer the real one than the gap without."], "values": {"electron_mass_mₑ": 0.41, "electron_masses_by_direction_mₑ": {"in the ab plane": 0.38, "along c": 0.47}, "electron_density_of_states_mass_mₑ": 0.4, "effective_density_of_conduction_states_at_300_K_per_cm3": 6.3e+18, "conduction_bottom_at": "Γ", "distance_to_the_next_conduction_band_eV": 0.9, "hole_mass_mₑ": 2.5, "hole_masses_by_direction_mₑ": {"in the ab plane": 2.5, "along c": 2.4}, "hole_density_of_states_mass_mₑ": 9.8, "effective_density_of_valence_states_at_300_K_per_cm3": 7.7e+20, "valence_top_at": "Γ", "distance_to_the_next_valence_band_eV": 0.0}, "structure": {"cell": {"a": 10.507, "c": 11.559}, "sites": [["Rb", "9d", 0.5, 0, 0.5], ["B", "18h", 0.0563, 0.9437, 0.3837], ["B", "18h", 0.0912, 0.9088, 0.5275], ["H", "18h", 0.0964, 0.9036, 0.3015], ["H", "18h", 0.1559, 0.8441, 0.5478], ["At", "3a", 0, 0, 0]], "relaxed_in": "r²SCAN", "starting_structure": "a guess, made by putting other elements into another crystal's structure, with its cell estimated from like compounds, by learned potentials and a fit to DFT's volumes"}, "ground_state": {"method": "r²SCAN", "program": "dft", "energy_above_hull_meV_per_atom": 6, "magnetic_order": "none"}, "run_times": {"this_property": ["r²SCAN single point with band energies, 5 runs (28 atoms, 32 k-points): from 6 s (bands at 26 k-points) to 28 s (bands at 320 k-points) on 16 vCPUs (AMD EPYC), summing to 90 s.", "r²SCAN single point with band energies, 2 runs (28 atoms, 32 k-points): 7 s (bands at 1 k-point) and 11 s (bands at 10 k-points) on 4 vCPUs (AMD EPYC).", "BoltzTraP2, band interpolation and Boltzmann transport (28 atoms, 4 bands, 430 irreducible k-points): 13 s on 4 vCPUs (AMD EPYC).", "Together these used 26 vCPU-minutes."]}}